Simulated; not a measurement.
{"material": "amorphous SiO₂/largely crystalline HfO₂ with an oxide layer of W, at 10.9×10¹⁴ cations/cm²", "family": "thinner and thicker dipole layers between amorphous silica and largely crystalline hafnia", "design": {"dopant": "W", "codopant": null, "share": 50, "cations": 12}, "added_cations_1e14_per_cm2": {"W": 10.88}, "method": "Learned potentials made this structure. NEP89 quenched the two films, and PET-MAD relaxed them, and then, with every mass set to 25 u, melted the middle of the stack at 5000 K, held it at 3200 K for 4.5 ps, cooled it to 1400 K in 9 ps and then to 100 K, and relaxed it. r²SCAN at 500 eV (PAW, Γ point, dipole correction) then relaxed it for up to 12 steps, towards 0.12 eV/Å. Atoms tagged 0 stayed where the potentials put them, and those tagged 2 moved as one body. The undoped stacks' and crystalline oxides' values were calculated beforehand in the DFT code, with the same PAW files. A threshold shift is the vacuum step of a blank, which is the same stack with a layer of HfO₂, less this stack's. Each film's order is measured by the strongest Bragg peak of its outermost 12 cations, which is 1 in a perfect crystal. With only that many atoms, even a glass has a sizeable peak by chance. They are mostly atoms that are held during the melt, so either film can be less ordered nearer the layer. A cell counts only if a chain of bonds to oxygen joins the silica to the hafnia. By our own rule, a bond is within 1.25 times the sum of two covalent radii, or 3.1 Å for Ag, Cd, Hg, Tl, Pb, Bi and Po. This test wasn't applied to the blank's cells, or to those of the check against measurements. The blank's layer has as many cations as this one. What HSE06 adds to the blank is taken from a blank with eight.", "check_against_measurements": "At this dose the method failed its check. With La, Al and Y, mean shifts from the blank were 0.37 V off, where predicting no shift gives 0.29, though the three came out in the measured order. From the stack with no layer, which wasn't the check's zero, they were 0.20 V off. The measured values were interpolated or scaled from other doses, and the other elements and quantities are unchecked at this one. No measured shift was compared for W.", "limits": "There is no silicon channel, gate metal or fixed charge, and the layer was put at the interface by hand. The potentials have no explicit long-range electrostatics. PET-MAD's energies favour large dipoles more than r²SCAN's do, so it probably exaggerates differences between layers. The slab's free faces can set its gap. The melt's height is fixed by an assumed volume for each oxide, which the added thickness mostly repeats.", "zero_of_the_shifts": "The blank only adds HfO₂ to HfO₂, which should shift nothing, yet its vacuum step lies 0.41 ± 0.05 V from that of the stack with no layer, for an unknown cause. So the zero of these shifts is unsure by about that much, and those from the blank were mostly more negative than the measured ones. This layer's mean shift is negative from the blank and positive from the stack with no layer, so the calculation doesn't show which way it moves a threshold.", "threshold_shift_of_all_cells_V": {"mean": -0.392, "standard_error": 0.086, "cells": 108, "mean_from_the_stack_with_no_layer": 0.01}, "r2SCAN": {"vacuum_step_hafnia_less_silica_eV": -0.936, "slab_gap_eV": 2.201, "highest_filled_state_shares": {"O": 0.95, "Si": 0.0, "Hf": 0.05, "W": 0.0}, "lowest_empty_state_shares": {"O": 0.37, "Si": 0.0, "Hf": 0.03, "W": 0.59}, "threshold_shift_V": -1.002, "largest_force_left_eV_per_angstrom": 0.119, "dopants": {"W": {"effective_coordination_number": 4.55, "oxygen_bond_angstrom": 1.84, "share_of_its_oxygens_on_Si": 0.18, "share_of_its_oxygens_on_Hf": 0.53}}, "strongest_Bragg_peak_of_the_outermost": {"Hf": 1.0, "Si": 0.69}, "fewest_bonds_to_cut_to_part_the_films": 3, "Si_O_Si_bridges": 44, "oxygens_on_one_Si": 9, "O_O_bonds": 0}, "structure_from_the_learned_potentials": {"cell_angstrom": [10.5, 10.5, 33.0], "elements": "O O Si O O O O Si O O O Si O O O Si O Si Si O O O O O O O Si O Si Si O O O Si O O Si O Si O Si O O O O Si O O Si O Si O O O O Si O O Si O O Si Si O O Si Si O Si Si O O O Hf O Hf O Hf Hf Hf Hf Hf O O O O O Hf O O O O O O O Hf O Hf O Hf O Hf O O Hf O Hf O Hf O O O Hf O O O O Hf O O O O O Hf O Hf Hf O O O Hf O Hf O O O O Hf O Hf O O O O W W O W O O W W O O O W O O W O W O O O O O W O O O O O O O O W O O O O O O W O O O O O W O O O", "tags": "011101100111100111110100110110010101000001100110000011000111101100001101111222121222221211121211222122211122121111222122121211211211111122222121111111111111111111111111111111111111111111111111", "positions_angstrom": [[8.967, 6.445, 8.337], [1.253, 7.692, 13.946], [1.348, 3.416, 12.036], [5.047, 6.756, 9.911], [9.405, 0.626, 8.223], [8.855, 6.631, 12.529], [9.208, 4.949, 10.459], [9.169, 3.607, 6.468], [5.308, 5.463, 5.509], [5.49, 3.261, 13.349], [7.638, 9.216, 12.406], [7.656, 7.623, 12.002], [3.764, 7.894, 11.891], [7.286, 8.563, 8.1], [1.901, 3.538, 7.75], [0.767, 0.362, 11.924], [8.945, 0.339, 10.829], [2.034, 4.35, 9.131], [9.824, 10.363, 9.575], [2.957, 9.398, 9.86], [4.008, 9.13, 7.589], [3.613, 4.72, 9.278], [6.119, 5.39, 7.942], [0.86, 5.498, 9.01], [4.387, 0.043, 11.688], [7.753, 1.393, 12.949], [3.455, 10.267, 8.585], [2.198, 10.162, 15.219], [3.305, 9.373, 11.44], [6.698, 5.622, 6.39], [3.082, 10.198, 5.428], [0.738, 0.213, 10.291], [2.336, 0.606, 7.761], [2.395, 0.078, 16.824], [7.866, 4.524, 6.043], [0.808, 1.915, 12.324], [9.377, 0.523, 6.596], [7.292, 7.122, 6.034], [1.704, 3.716, 6.147], [3.676, 7.601, 5.294], [1.979, 0.696, 6.166], [2.054, 9.911, 12.332], [6.196, 7.045, 12.375], [3.804, 6.419, 7.474], [4.608, 0.813, 9.108], [4.328, 3.672, 12.281], [6.574, 0.782, 10.787], [8.884, 2.026, 6.144], [8.414, 7.812, 9.011], [9.402, 3.874, 8.053], [4.685, 5.792, 8.665], [0.396, 0.261, 6.018], [1.634, 3.487, 10.433], [2.79, 3.507, 12.792], [2.661, 4.949, 5.584], [9.754, 5.168, 8.958], [0.123, 4.007, 5.786], [0.252, 4.537, 12.497], [7.693, 0.238, 11.813], [4.418, 5.241, 11.933], [7.713, 7.547, 10.402], [7.172, 8.71, 6.466], [9.226, 5.053, 12.089], [4.62, 2.64, 11.044], [8.358, 9.813, 6.098], [4.127, 9.036, 5.973], [3.829, 6.07, 5.891], [2.122, 2.226, 5.59], [4.854, 6.733, 11.532], [5.024, 1.121, 10.654], [5.762, 9.239, 5.801], [9.699, 8.783, 9.256], [7.056, 10.377, 19.986], [7.824, 1.381, 18.788], [6.764, 7.735, 20.243], [3.719, 9.336, 26.171], [0.218, 5.455, 27.651], [1.966, 1.5, 27.275], [5.64, 0.663, 23.596], [7.214, 4.093, 26.181], [5.474, 5.326, 23.165], [1.967, 6.752, 27.279], [8.957, 5.503, 25.7], [7.219, 7.9, 27.706], [8.955, 0.252, 25.688], [0.217, 7.898, 27.702], [4.143, 9.37, 24.064], [0.217, 4.089, 26.177], [7.706, 3.092, 17.648], [4.346, 0.382, 19.751], [10.409, 1.297, 22.853], [5.47, 8.222, 25.891], [8.344, 6.947, 23.487], [1.966, 5.502, 25.696], [1.722, 3.902, 22.112], [1.912, 5.307, 23.536], [7.214, 2.647, 27.704], [7.216, 9.338, 26.172], [8.963, 2.976, 25.888], [8.846, 5.048, 23.569], [8.966, 8.222, 25.887], [0.216, 9.337, 26.173], [7.211, 0.205, 27.646], [3.567, 1.304, 23.545], [3.908, 5.074, 19.494], [0.21, 4.475, 24.171], [8.962, 1.502, 27.274], [5.465, 2.976, 25.89], [1.719, 0.329, 23.296], [5.468, 5.504, 25.698], [5.529, 8.78, 18.39], [2.376, 9.168, 22.251], [7.35, 2.981, 21.608], [8.704, 8.462, 18.372], [3.718, 0.202, 27.644], [1.968, 2.973, 25.885], [0.217, 2.646, 27.697], [8.928, 10.483, 23.546], [5.464, 0.253, 25.686], [3.717, 7.897, 27.702], [7.1, 4.237, 24.121], [1.967, 8.223, 25.887], [1.995, 1.468, 21.59], [5.468, 6.751, 27.284], [7.113, 9.745, 24.147], [7.182, 7.239, 18.202], [5.465, 1.498, 27.274], [5.362, 9.846, 22.021], [3.699, 4.224, 23.903], [0.209, 0.205, 27.644], [3.501, 2.823, 22.095], [3.69, 2.958, 19.984], [0.248, 2.612, 21.222], [5.348, 6.247, 18.496], [9.243, 3.651, 22.208], [0.214, 9.577, 24.063], [7.214, 5.456, 27.662], [8.966, 6.753, 27.283], [3.714, 2.645, 27.704], [3.717, 4.089, 26.178], [1.964, 0.25, 25.692], [0.069, 4.663, 20.087], [3.717, 5.455, 27.653], [4.476, 4.846, 21.44], [7.767, 7.513, 21.828], [4.753, 2.116, 18.568], [4.745, 3.719, 17.821], [3.97, 8.36, 22.546], [8.343, 5.836, 17.307], [10.286, 10.172, 13.06], [2.338, 5.548, 16.547], [4.46, 7.627, 17.116], [6.134, 7.503, 16.412], [2.125, 3.871, 15.89], [0.441, 7.556, 19.254], [8.22, 4.233, 16.425], [3.452, 6.767, 23.259], [2.369, 6.065, 20.402], [5.461, 9.56, 20.075], [6.817, 4.514, 15.374], [1.159, 2.909, 17.508], [8.933, 3.302, 14.982], [3.061, 6.673, 18.041], [6.016, 1.098, 17.778], [0.653, 6.488, 22.382], [1.166, 1.363, 16.588], [7.211, 2.848, 13.996], [8.838, 2.12, 20.339], [6.736, 1.838, 15.289], [3.715, 6.541, 15.7], [5.868, 7.291, 22.712], [3.64, 9.203, 16.838], [1.453, 9.762, 17.908], [10.174, 3.747, 17.142], [10.378, 9.963, 20.268], [0.762, 9.253, 14.428], [4.24, 8.161, 20.694], [0.911, 2.321, 19.168], [0.839, 6.292, 16.314], [7.578, 1.419, 22.953], [2.225, 4.436, 18.207], [5.496, 2.521, 22.481], [0.588, 6.278, 20.537], [8.422, 9.142, 21.997], [8.081, 4.119, 12.702], [7.097, 5.071, 21.871], [10.181, 9.024, 15.748], [6.28, 2.518, 19.835], [10.274, 9.424, 18.657], [9.394, 0.404, 17.99], [9.058, 6.706, 20.892], [3.345, 1.295, 17.523]]}, "structure_after_r2SCAN": {"cell_angstrom": [10.5, 10.5, 33.0], "elements": "O O Si O O O O Si O O O Si O O O Si O Si Si O O O O O O O Si O Si Si O O O Si O O Si O Si O Si O O O O Si O O Si O Si O O O O Si O O Si O O Si Si O O Si Si O Si Si O O O Hf O Hf O Hf Hf Hf Hf Hf O O O O O Hf O O O O O O O Hf O Hf O Hf O Hf O O Hf O Hf O Hf O O O Hf O O O O Hf O O O O O Hf O Hf Hf O O O Hf O Hf O O O O Hf O Hf O O O O W W O W O O W W O O O W O O W O W O O O O O W O O O O O O O O W O O O O O O W O O O O O W O O O", "tags": "011101100111100111110100110110010101000001100110000011000111101100001101111222121222221211121211222122211122121111222122121211211211111122222121111111111111111111111111111111111111111111111111", "positions_angstrom": [[8.967, 6.445, 8.337], [0.978, 7.488, 13.801], [1.351, 3.367, 12.029], [5.056, 6.749, 9.913], [9.405, 0.626, 8.223], [8.866, 6.588, 12.51], [9.2, 4.917, 10.46], [9.169, 3.607, 6.468], [5.308, 5.463, 5.509], [5.481, 3.215, 13.315], [7.629, 9.171, 12.46], [7.67, 7.59, 12.012], [3.825, 7.93, 11.892], [7.286, 8.563, 8.1], [1.901, 3.538, 7.75], [0.76, 0.307, 11.945], [8.833, 0.254, 10.749], [2.029, 4.344, 9.134], [9.806, 10.336, 9.56], [2.94, 9.394, 9.854], [4.008, 9.13, 7.589], [3.602, 4.733, 9.283], [6.119, 5.39, 7.942], [0.86, 5.498, 9.01], [4.196, 0.163, 11.706], [7.824, 1.384, 12.909], [3.455, 10.267, 8.585], [1.857, 9.782, 15.365], [3.264, 9.371, 11.44], [6.698, 5.622, 6.39], [3.082, 10.198, 5.428], [0.691, 0.206, 10.316], [2.336, 0.606, 7.761], [1.973, -0.399, 16.992], [7.866, 4.524, 6.043], [0.854, 1.855, 12.347], [9.377, 0.523, 6.596], [7.292, 7.122, 6.034], [1.704, 3.716, 6.147], [3.676, 7.601, 5.294], [1.979, 0.696, 6.166], [1.974, 9.77, 12.342], [6.218, 6.989, 12.37], [3.804, 6.419, 7.474], [4.608, 0.813, 9.108], [4.322, 3.673, 12.264], [6.469, 0.688, 10.896], [8.884, 2.026, 6.144], [8.414, 7.812, 9.011], [9.402, 3.874, 8.053], [4.685, 5.792, 8.665], [0.396, 0.261, 6.018], [1.63, 3.459, 10.426], [2.791, 3.491, 12.784], [2.661, 4.949, 5.584], [9.754, 5.168, 8.958], [0.123, 4.007, 5.786], [0.237, 4.463, 12.491], [7.67, 0.176, 11.828], [4.4, 5.249, 11.949], [7.725, 7.572, 10.411], [7.172, 8.71, 6.466], [9.222, 5.007, 12.092], [4.622, 2.687, 10.993], [8.358, 9.813, 6.098], [4.127, 9.036, 5.973], [3.829, 6.07, 5.891], [2.122, 2.226, 5.59], [4.866, 6.728, 11.531], [4.964, 1.14, 10.666], [5.762, 9.239, 5.801], [9.722, 8.759, 9.216], [6.655, 9.912, 20.155], [7.421, 0.928, 18.942], [6.316, 7.309, 20.484], [3.287, 8.8, 26.384], [-0.214, 4.918, 27.864], [1.534, 0.963, 27.487], [5.218, 0.153, 23.821], [6.782, 3.556, 26.394], [5.043, 4.778, 23.387], [1.535, 6.215, 27.492], [8.525, 4.966, 25.912], [6.787, 7.363, 27.918], [8.523, -0.285, 25.9], [-0.215, 7.361, 27.914], [3.709, 8.838, 24.272], [-0.215, 3.552, 26.389], [7.332, 2.6, 17.751], [3.978, -0.032, 20.017], [9.992, 0.76, 23.076], [5.038, 7.685, 26.103], [7.928, 6.432, 23.702], [1.534, 4.965, 25.908], [1.295, 3.36, 22.31], [1.477, 4.766, 23.741], [6.782, 2.11, 27.916], [6.784, 8.801, 26.384], [8.531, 2.439, 26.1], [8.443, 4.525, 23.784], [8.534, 7.685, 26.1], [-0.216, 8.8, 26.385], [6.779, -0.332, 27.858], [3.156, 0.782, 23.75], [3.488, 4.603, 19.719], [-0.212, 3.92, 24.383], [8.53, 0.965, 27.486], [5.033, 2.439, 26.102], [1.302, -0.214, 23.516], [5.036, 4.967, 25.91], [5.013, 8.323, 18.645], [1.933, 8.628, 22.464], [6.937, 2.463, 21.816], [8.272, 8.044, 18.577], [3.286, -0.334, 27.857], [1.536, 2.436, 26.097], [-0.215, 2.109, 27.909], [8.5, 9.951, 23.758], [5.032, -0.284, 25.898], [3.285, 7.36, 27.914], [6.69, 3.711, 24.323], [1.535, 7.686, 26.1], [1.579, 0.921, 21.803], [5.036, 6.214, 27.496], [6.68, 9.221, 24.357], [6.766, 6.792, 18.485], [5.033, 0.961, 27.487], [4.945, 9.333, 22.246], [3.263, 3.694, 24.103], [-0.223, -0.332, 27.856], [3.074, 2.286, 22.286], [3.272, 2.489, 20.174], [-0.179, 2.049, 21.447], [4.936, 5.766, 18.719], [8.825, 3.117, 22.421], [-0.214, 9.046, 24.27], [6.782, 4.919, 27.874], [8.534, 6.216, 27.496], [3.282, 2.108, 27.916], [3.285, 3.552, 26.391], [1.532, -0.287, 25.904], [-0.383, 4.177, 20.26], [3.285, 4.918, 27.866], [4.051, 4.363, 21.646], [7.326, 6.98, 22.062], [4.349, 1.641, 18.757], [4.327, 3.248, 18.017], [3.535, 7.823, 22.751], [7.967, 5.366, 17.698], [10.191, 10.132, 12.996], [1.951, 5.064, 16.743], [4.05, 7.143, 17.321], [5.756, 7.068, 16.689], [1.74, 3.378, 16.115], [-0.018, 7.097, 19.487], [7.876, 3.871, 16.656], [2.99, 6.24, 23.467], [1.916, 5.569, 20.62], [5.063, 9.107, 20.318], [6.525, 4.255, 15.596], [0.773, 2.421, 17.746], [8.741, 3.25, 15.124], [2.635, 6.216, 18.242], [5.604, 0.648, 17.921], [0.153, 5.904, 22.598], [0.748, 0.893, 16.796], [7.177, 2.756, 13.987], [8.417, 1.61, 20.529], [6.654, 1.636, 15.174], [3.344, 6.027, 15.905], [5.427, 6.75, 22.926], [3.199, 8.691, 16.995], [0.988, 9.24, 18.011], [9.786, 3.263, 17.42], [10.023, 9.568, 20.495], [0.473, 9.021, 14.356], [3.799, 7.681, 20.912], [0.527, 1.818, 19.398], [0.473, 5.822, 16.428], [7.148, 0.878, 23.142], [1.813, 3.976, 18.421], [5.075, 2.029, 22.679], [0.13, 5.772, 20.744], [8.002, 8.608, 22.21], [8.083, 4.088, 12.762], [6.678, 4.565, 22.08], [9.732, 8.723, 15.491], [5.876, 2.041, 20.008], [9.87, 8.963, 18.908], [9.002, -0.064, 18.196], [8.59, 6.2, 21.066], [2.93, 0.783, 17.74]]}, "notes_on_the_results": {"note": "This is one small cell. Its step scatters from cell to cell by 0.6 to 1.2 V, depending on the layer, so only the mean of many is a prediction. A state's shares are as the DFT code divides it among the atoms, and another division would give other shares. In 25 of the 108 cells in the mean, cutting 3 bonds or fewer would part the two films. The other 83 have a mean shift of −0.36 ± 0.10 V."}, "run_times": ["melt and quench of 2 cells with the learned potential PET-MAD, 64 runs (192 atoms): 2,823 to 6,207 s each on 4 vCPUs (AMD EPYC, Intel Xeon).", "r²SCAN relaxation, 128 runs (192 atoms): 179 to 1,510 s each on 16 vCPUs (AMD EPYC, Intel Xeon).", "HSE06 single point, 4 runs (192 atoms): 663 to 1,367 s each on 16 vCPUs (AMD EPYC, Intel Xeon)."]}